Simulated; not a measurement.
{"formula": "AgF", "space_group": "Fm-3m", "property": "relaxed structure and ground state", "method": {"name": "rVV10", "program": "VASP 6.6.1", "in_general": "The crystal is relaxed with density functional theory in VASP, a plane-wave PAW code, using rVV10, a nonlocal van der Waals functional, with spin. DFT starts from a learned potential's guess (PET-MAD or PET-OMat) where that lies near the starting structure, and from the starting structure too where the guess goes far. A few collinear magnetic orders are tried wherever a moment survives, and the relaxation keeps the starting symmetry unless such an order lowers it. All this is at 0 K, for perfectly ordered crystals, without zero-point energy, spin–orbit coupling or a Hubbard U. VASP gives the energies, forces and stresses, and our own optimiser moves the atoms and the cell, with the stress corrected for the finite cutoff."}, "values": {"volume_Å3_per_atom": 15.43, "density_g_per_cm3": 6.83, "formation_energy_eV_per_atom": -1.06, "band_gap_eV": 0.0, "magnetic_order": "none"}, "structure": {"cell": {"a": 4.979}, "sites": [["Ag", "4a", 0, 0, 0], ["F", "4b", 0.5, 0.5, 0.5]], "relaxed_in": "rVV10", "starting_structure": "a measured one from the Crystallography Open Database", "before_relaxation": {"space_group": "Fm-3m", "cell": {"a": 4.92}, "sites": [["Ag", "4a", 0, 0, 0], ["F", "4b", 0.5, 0.5, 0.5]]}}, "measured": ["Measured at an unlisted temperature: a = 4.920 Å (Wyckoff, Crystal Structures, volume 1, 1963; COD 9008598). The relaxed volume is 3.6% larger."], "notes_on_the_results": {"notes": ["Relaxed AgF: space group Fm-3m, 2 atoms in the primitive cell, 15.43 Å³ per atom, 6.83 g/cm³", "Neighbours: Ag has 6 F at 2.49 Å [AgF₆ octahedron]. F has 6 Ag at 2.49 Å. The shortest Ag–Ag distance is 3.52 Å.", "Formation energy: −1.060 eV per atom, from fcc Ag (space group Fm-3m) and F₂ molecules.", "Magnetism: no moments. No lower state came from starting with parallel or opposed spins.", "Band gap (rVV10): none, as the valence and conduction bands overlap, by at least 0.55 eV. The density of states at the Fermi level, averaged over about 0.1 eV, is 0.26 per eV per atom."]}, "run_times": {"this_calculation": ["VASP, rVV10 single point, 6 runs (light settings): from 8 s (2 atoms, 432 k-points) to 39 s (4 atoms, 256 k-points, spin-polarised) on 16 vCPUs, summing to 1.9 min.", "The learned potential PET-OMat, finite-difference Hessian to precondition DFT's relaxation, 2 runs (2 atoms): 7 to 11 s each on 4 vCPUs (AMD EPYC).", "VASP, rVV10 relaxation, 2 runs (2 atoms, 3 steps): 42 s (15×15×15 k-mesh) and 45 s (12×12×12 k-mesh) on 16 vCPUs (AMD EPYC).", "VASP, rVV10 single point with band energies (2 atoms, 11×11×11 k-mesh, bands at 531 k-points): 26 s on 16 vCPUs (AMD EPYC).", "Together these used 62 vCPU-minutes."]}}